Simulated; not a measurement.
{"formula": "C14H14F3NO2", "space_group": "P-1", "property": "band gap", "method": {"name": "HSE06, without phonons or spin–orbit coupling, but for the values that name the coupling", "program": "dft", "known_error": "In our tests on crystals of molecules or rare-gas atoms, HSE06's gap was 2 to 4.6 eV narrower than our G₀W₀'s and 3.8 narrower than one measured band gap, though 0.3 above one edge of absorption."}, "notes": ["Coordinates of k are in the reciprocal axes of the conventional cell."], "structure": {"cell": {"a": 6.326, "b": 7.562, "c": 13.859, "alpha": 95.72, "beta": 93.47, "gamma": 112.64}, "sites": [["C", "2i", 0.007, 0.206, 0.1817], ["C", "2i", 0.0598, 0.3338, 0.099], ["C", "2i", 0.0819, 0.762, 0.5571], ["C", "2i", 0.0768, 0.0072, 0.8601], ["C", "2i", 0.0975, 0.1473, 0.7835], ["C", "2i", 0.1172, 0.8176, 0.465], ["C", "2i", 0.1876, 0.628, 0.7031], ["C", "2i", 0.2298, 0.6922, 0.6038], ["C", "2i", 0.2991, 0.8034, 0.4177], ["C", "2i", 0.3425, 0.0852, 0.8749], ["C", "2i", 0.3554, 0.2583, 0.8208], ["C", "2i", 0.3939, 0.9361, 0.8114], ["C", "2i", 0.4121, 0.6787, 0.5566], ["C", "2i", 0.446, 0.7333, 0.4638], ["H", "2i", -0.014, 0.226, 0.7889], ["H", "2i", -0.011, 0.0317, 0.9218], ["H", "2i", 0.0021, 0.8734, 0.4303], ["H", "2i", 0.0169, 0.5129, 0.6995], ["H", "2i", 0.0618, 0.2292, 0.4068], ["H", "2i", 0.0706, 0.0722, 0.7096], ["H", "2i", 0.2904, 0.199, 0.2401], ["H", "2i", 0.3147, 0.5722, 0.7275], ["H", "2i", 0.3278, 0.8506, 0.3465], ["H", "2i", 0.3853, 0.3856, 0.8728], ["H", "2i", 0.4345, 0.1161, 0.9477], ["H", "2i", 0.4101, 0.2769, 0.5717], ["H", "2i", 0.4796, 0.2984, 0.7673], ["H", "2i", 0.4715, 0.3746, 0.4076], ["O", "2i", 0.1976, 0.2777, 0.2508], ["O", "2i", 0.4129, 0.048, 0.2084], ["N", "2i", 0.196, 0.7842, 0.7766], ["F", "2i", 0.1054, 0.5192, 0.1314], ["F", "2i", 0.1197, 0.7267, 0.9712], ["F", "2i", 0.2429, 0.3285, 0.0562]], "relaxed_in": "r²SCAN+rVV10", "starting_structure": "a measured one from the Crystallography Open Database"}, "values": {"band_gap_eV": 5.29, "gap_type": "direct", "valence_top_at": "zone-boundary point k = (0.5, −0.5, 0)", "conduction_bottom_at": "zone-boundary point k = (0.5, −0.5, 0)", "least_direct_gap_eV": 5.29, "band_gap_with_spin_orbit_eV": 5.29}, "ground_state": {"method": "r²SCAN+rVV10", "program": "dft", "energy_above_hull_meV_per_atom": 247, "band_gap_eV": 4.52, "magnetic_order": "none"}, "notes_on_the_results": {"notes": ["Spin–orbit coupling doesn't change the gap in r²SCAN on this structure, and so is taken not to change HSE06's.", "The remaining notes are on the crystal's structure and ground state.", "Its volume ends 6% smaller than in the measured structure from which it began. The calculation leaves out thermal and zero-point expansion."]}, "run_times": {"this_property": ["HSE06 single point with band energies (68 atoms, 12 k-points, bands at 6 k-points): 34 s on 32 vCPUs (Intel Xeon).", "r²SCAN single point, 2 runs (68 atoms): 10 s (18 k-points) and 13 s (72 k-points) on 16 vCPUs.", "r²SCAN single point with band energies, 3 runs (68 atoms, 18 k-points): from 26 s (bands at 80 k-points) to 38 s (bands at 60 k-points) on 16 vCPUs (Intel Xeon), summing to 1.7 min.", "r²SCAN+SOC single point with band energies (68 atoms, 18 k-points, with a search for the band edges over many further k-points): 66 s on 16 vCPUs (Intel Xeon).", "Together these used 69 vCPU-minutes.", "Of these, the runs added for a study of the band edges with spin–orbit coupling (methods run: r²SCAN, r²SCAN+SOC) used 51 vCPU-minutes.", "A calculation may also rest on runs that weren't added for it."]}}